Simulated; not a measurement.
{"formula": "Cs2NaPuCl6", "space_group": "I4/m", "property": "effective masses", "method": {"name": "r²SCAN+rVV10 without spin–orbit coupling or phonons, as the bare bands' conductivity masses, averaged over each edge's carriers at 300 K", "program": "The DFT code and BoltzTraP2 26.3.1"}, "notes": ["A carrier's mass is the harmonic mean over directions.", "The distance to the next band is the least at one k-point, among the states within 0.1 eV of the edge.", "A density-of-states mass is that of one band with both spins which would hold as many carriers.", "The moments are held in their order, which a real crystal may have lost at 300 K. Another order, even of nearly the same energy, can halve or double a heavy mass.", "Values are capped at 50 mₑ. A heavier mass is only rough, and the interpolation's noise can make it far too light.", "In reality an actinide's 5f bands are much changed by spin–orbit coupling and by correlation, which are left out, so the figures for any edge that is made of them are only a rough guide.", "Coordinates of k are in the reciprocal axes of the conventional cell.", "The remaining notes are on the crystal's structure and ground state.", "A partly filled 5f shell has several states in r²SCAN, and a calculation can end in one that is up to 0.1 eV per atom above the lowest, with another gap and another ranking of the magnetic orders.", "r²SCAN puts the filled 5f levels of plutonium too high and the empty ones too low, so the real gap may be much wider than r²SCAN's, as it was by 1.5 to 2 eV in our tests of three dioxides.", "r²SCAN+rVV10 can choose the wrong magnetic order, or give one to a crystal that really has none."], "caution": "Some of these results are doubtful; see the notes after them.", "structure": {"cell": {"a": 7.589, "c": 10.862}, "sites": [["Cs", "4d", 0, 0.5, 0.25], ["Na", "2a", 0, 0, 0], ["Pu", "2b", 0, 0, 0.5], ["Cl", "4e", 0, 0, 0.25], ["Cl", "8h", 0.2254, 0.2758, 0]], "relaxed_in": "r²SCAN+rVV10", "starting_structure": "a calculated one from the Open Quantum Materials Database"}, "values": {"electron_mass_mₑ": 40, "electron_masses_by_direction_mₑ": {"in the ab plane": 39, "along c": 42}, "electron_density_of_states_mass_mₑ": 16, "effective_density_of_conduction_states_at_300_K_per_cm3": 1.6e+21, "conduction_bottom_at": "zone-boundary point k = (0.5, 0.5, 0)", "distance_to_the_next_conduction_band_of_its_spin_eV": 0.0, "distance_to_the_conduction_bottom_of_the_other_spin_eV": 1.65, "hole_mass_mₑ": "over 50", "hole_density_of_states_mass_mₑ": 25, "effective_density_of_valence_states_at_300_K_per_cm3": 3e+21, "valence_top_at": "zone-boundary point k = (0.5, 0.5, 0.5)", "distance_to_the_next_valence_band_of_its_spin_eV": 0.23, "distance_to_the_valence_top_of_the_other_spin_eV": 2.59}, "ground_state": {"method": "r²SCAN+rVV10", "program": "dft", "energy_above_hull_meV_per_atom": 0, "magnetic_order": "ferromagnetic", "kind_of_order_is_decided_in_this_method": false}, "notes_on_the_results": {"notes": ["The valence band comes within 0.02 eV of its top at the zone-boundary point k = (0.5, 0.5, 0) too.", "Holes, whose edge lies at the zone-boundary point k = (0.5, 0.5, 0.5): 13000 mₑ in all directions. Their band comes within 0.02 eV of that edge at the zone-boundary point k = (0.5, 0.5, 0), where the gap counts as direct. Their density-of-states mass, that of one band with both spins which would hold as many carriers as all their valleys do, is 24.5 mₑ. At the edge's own wavevector, the next band of its spin lies 0.27 eV lower. Among the states within 0.1 eV of the edge, that vertical distance falls to about 0.23 eV. The other spin's edge lies about 2.59 eV lower.", "HSE06 puts the valence top at Γ, so the holes' masses may differ from these.", "The gap of these bands, 1.15 eV, is well under HSE06's, 3.72, so their edges may be other states than the real ones, or have other shapes.", "The remaining notes are on the crystal's structure and ground state.", "The ground state's moments on plutonium are the spins alone, without the orbital moments that spin–orbit coupling brings. The real moments on plutonium, and their order, may be quite different, or they may vanish.", "The magnetic order is undecided, since the lowest states are too close to rank with confidence.", "The magnetic order is in doubt, since the runs that ranked the orders may have filled the orbitals differently.", "An earlier run with moments ended about 45 meV per atom below the ground state that is given, in a state of the electrons that the final runs didn't find again. So the crystal's energy is probably too high by about that, and the differences between its magnetic orders are in doubt."], "on_the_method": {"known_error": "We have no test on magnets or on bands as narrow as its electrons' and holes', whose masses depend strongly on the functional, and whose real carriers often hop as small polarons."}}, "run_times": {"this_property": ["r²SCAN+rVV10 single point with band energies, 5 runs (10 atoms, 5×5×5 k-mesh, spin-polarised): from 22 s (bands at 1 k-point) to 98 s (bands at 320 k-points) on 16 vCPUs (Intel Xeon), summing to 4.6 min.", "BoltzTraP2, band interpolation and Boltzmann transport (10 atoms, 5 bands, 51 irreducible k-points): 4 s on 4 vCPUs (AMD EPYC).", "Together these used 74 vCPU-minutes."]}}